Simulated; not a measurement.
{"material": "amorphous Si₈₂P₁₃Al₅ oxide", "family": "silicate glasses and oxynitrides", "design": {"base": "Si", "second": "Al", "second_percent": 5, "third": "P", "third_percent": 13, "fourth": null, "fourth_percent": 0, "nitrogen": 0}, "nominal_atomic_percent": {"Al": 1.64, "O": 67.11, "P": 4.28, "Si": 26.97}, "method": "The learned potential PET-MAD-S 1.6 cooled 6 melts of about 100 atoms (starting temperature 3700 to 4500 K) at 80 to 99 K/ps, with its pressure corrected to DFT's, to 45% of their starting temperature, and then to 300 K in a few ps. r²SCAN+rVV10 then relaxed each glass's atoms and volume at 0 K. Springs kept the hot anions from pairing. So fast a quench leaves more disorder than a real glass has, and the composition may really crystallise or unmix. VASP then calculated the cells in r²SCAN+rVV10 at one k-point, without spin. A cell counts as relaxed if no force is over 0.15 eV/Å. A learned potential proposes how the ions follow a strain or a field, and directions in which it slides are pinned. That can leave one cell's modulus a fifth too high. The moduli are Voigt's averages, an upper bound. Neighbours are counted within 1.32 times the cation's usual distance to its three nearest anions, and their means are over the cations. The mean bond length averages each kind of bond's median. The formation energy is from the elements' crystals and molecules, whose runs had their own cutoff and k-meshes, with no correction. The electrons' responses are plain r²SCAN's. The spectrum is of independent electrons on a finer mesh, with the empty bands raised by HSE06's shift. Tauc's line is fitted where α is 30,000 to 200,000 per cm, and no gap is given where it ends well below the cells' lowest transitions. The index is at 633 nm, from ε∞ in a finite field, with that spectrum's dispersion.", "check_against_measurements": {"summary": "Against measurements on dense films and bulk glasses of oxides and oxynitrides, this method's mean error, and its root-mean-square error in a change, were: density 1% low and 5% (45 cases); Young's modulus 18% low and 21% (29 cases); index 1% high and 3% (34 cases); dielectric constant κ 3% low and 37% (76 cases); Tauc gap 13% low and 23% (31 cases, and 1 with no value). Over amorphous materials of all sorts, they were 1% high and 2% for 50 bond lengths, and 1% high and 13% for 53 coordination numbers. No formation energy or thermal conductivity was compared.", "properties": {"density": {"bar": "met", "least_change_taken_as_resolved": "12%"}, "Young's modulus": {"bar": "missed, with an error in a change of 21% (23% among films), against a bar of 11% and 64% for predicting no change", "least_change_taken_as_resolved": "26%"}, "refractive index": {"bar": "missed, with an error in a change of 4.1% among films, against a bar of 3.5% and 19% for predicting no change", "least_change_taken_as_resolved": "7%"}, "dielectric constant κ": {"bar": "missed, with an error in a change of 37% (45% among films), against a bar of 15% and 90% for predicting no change", "least_change_taken_as_resolved": "45%"}, "Tauc gap": {"bar": "missed, with an error in a change of 23%, against a bar of 9% and 39% for predicting no change", "least_change_taken_as_resolved": "26%"}, "mean bond length": {"bar": "missed, with an error in a change of 2.7% among films, against a bar of 2% and 22% for predicting no change", "least_change_taken_as_resolved": "4%"}, "mean coordination number": {"bar": "missed, with an error in a change of 13% (15% among films), against a bar of 10% and 69% for predicting no change", "least_change_taken_as_resolved": "17%"}}}, "density_g_per_cm3": {"mean": 2.274, "standard_error": 0.033, "cells": 6}, "youngs_modulus_gpa": {"mean": 62.8, "standard_error": 3.412, "cells": 6}, "refractive_index": {"mean": 1.474, "standard_error": 0.012, "cells": 4}, "static_dielectric_constant": {"mean": 3.937, "standard_error": 0.103, "cells": 4}, "tauc_gap_ev": {"mean": 7.476, "standard_error": 0.232, "cells": 4}, "mean_coordination": {"mean": 4.005, "standard_error": 0.005, "cells": 6}, "mean_bond_length_angstrom": {"mean": 1.616, "standard_error": 0.002, "cells": 6}, "formation_energy_ev_per_atom": {"mean": -2.872, "standard_error": 0.013, "cells": 6}, "reuss_lower_bound_on_youngs_modulus_gpa": 52.854, "neighbours": {"Al": {"O": {"number": 3.9, "median_distance_angstrom": 1.739}}, "O": {"Al": {"number": 0.097, "median_distance_angstrom": 1.739}, "P": {"number": 0.255, "median_distance_angstrom": 1.546}, "Si": {"number": 1.611, "median_distance_angstrom": 1.62}}, "P": {"O": {"number": 3.962, "median_distance_angstrom": 1.546}}, "Si": {"O": {"number": 4.019, "median_distance_angstrom": 1.62}}}, "spectrum": {"note": "Near and below the gap it includes the defect states that so fast a quench leaves.", "photon_energy_ev": [6.5, 7.0, 7.5, 8.0, 8.5, 9.0, 9.5, 10.0, 10.5], "epsilon_2": [0.011, 0.027, 0.041, 0.074, 0.15, 0.297, 0.471, 0.789, 1.081]}, "notes_on_the_results": {"remarks": ["HSE06's highest filled and lowest empty levels at Γ, which may be a defect's, lie 5.90, 6.42, 6.26, 4.65 eV apart in the cells. It puts the six levels on each side of the gap 1.15 eV further apart, on average, than r²SCAN does.", "Tauc's line is fitted to the cells' mean r²SCAN spectrum of independent electrons, raised by that much, where α is 30,000 to 200,000 cm⁻¹. α first reaches 10,000 cm⁻¹ at 7.55 eV and 100,000 cm⁻¹ at 9.25 eV.", "The cells' own indices are 1.471, 1.456, 1.462, 1.507, and those cells' mean density is 2.271 g/cm³."]}, "run_times": ["melt and quench on the learned potential PET-MAD-S 1.6 (with VASP's single points, to correct its pressure), 6 runs (100 to 101 atoms): 7,460 to 8,152 s each on 4 vCPUs (AMD EPYC).", "r²SCAN+rVV10 relaxation in VASP, 6 runs (100 to 101 atoms): 239 to 977 s each on 16 vCPUs (AMD EPYC, Intel Xeon).", "r²SCAN response to a field in VASP, 4 runs (100 to 101 atoms): 810 to 1,958 s each on 16 vCPUs (AMD EPYC, Intel Xeon).", "r²SCAN+rVV10 force constants in VASP, 4 runs (100 to 101 atoms): 656 to 1,078 s each on 16 vCPUs (AMD EPYC, Intel Xeon).", "r²SCAN+rVV10 elastic constants in VASP, 6 runs (100 to 101 atoms): 662 to 1,208 s each on 16 vCPUs (AMD EPYC, Intel Xeon).", "HSE06 levels in VASP, 4 runs (100 to 101 atoms): 146 to 202 s each on 16 vCPUs (AMD EPYC, Intel Xeon).", "r²SCAN optical spectrum in VASP, 4 runs (100 to 101 atoms): 492 to 904 s each on 16 vCPUs (AMD EPYC, Intel Xeon).", "r²SCAN response to a field in VASP (again, by damped steps, as the Born charges had missed their sum rule), 2 runs (100 to 101 atoms): 2,487 to 3,871 s each on 16 vCPUs (AMD EPYC)."]}